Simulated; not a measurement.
{"material": "amorphous SiO₂/largely crystalline HfO₂ with an oxide layer of 50% In and 50% Li, at 3.6×10¹⁴ cations/cm²", "family": "thinner and thicker dipole layers between amorphous silica and largely crystalline hafnia", "design": {"dopant": "Li", "codopant": "In", "share": 50, "cations": 4}, "added_cations_1e14_per_cm2": {"In": 1.81, "Li": 1.81}, "method": "Learned potentials made this structure. NEP89 quenched the two films, and PET-MAD relaxed them, and then, with every mass set to 25 u, melted the middle of the stack at 5000 K, held it at 3200 K for 4.5 ps, cooled it to 1400 K in 9 ps and then to 100 K, and relaxed it. r²SCAN at 500 eV (PAW, Γ point, dipole correction) then relaxed it for up to 12 steps, towards 0.12 eV/Å. Atoms tagged 0 stayed where the potentials put them, and those tagged 2 moved as one body. The undoped stacks' and crystalline oxides' values were calculated beforehand in the DFT code, with the same PAW files. A threshold shift is the vacuum step of a blank, which is the same stack with a layer of HfO₂, less this stack's. The blank's layer has as many cations as this one. What HSE06 adds to the blank is taken from a blank with eight. No cell was tested for whether bonds still join the silica to the hafnia.", "check_against_measurements": "At this dose the method failed its check. With La, Al and Y, mean shifts from the blank were 0.165 V off, where predicting no shift gives 0.166, though the three came out in the measured order. From the stack with no layer, which wasn't the check's zero, they were 0.05 V off. The measured values were interpolated or scaled from other doses, and the other elements and quantities are unchecked at this one. No measured shift was compared for In. No measured shift was compared for Li.", "limits": "There is no silicon channel, gate metal or fixed charge, and the layer was put at the interface by hand. The potentials have no explicit long-range electrostatics. PET-MAD's energies favour large dipoles more than r²SCAN's do, so it probably exaggerates differences between layers. The slab's free faces can set its gap. The melt's height is fixed by an assumed volume for each oxide, which the added thickness mostly repeats.", "note": "This is one small glass. Its step scatters from glass to glass by 0.6 to 1.2 V, depending on the layer, so only the mean of many is a prediction. A state's shares are as the DFT code divides it among the atoms, and another division would give other shares.", "zero_of_the_shifts": "The blank only adds HfO₂ to HfO₂, which should shift nothing, yet its vacuum step lies 0.21 ± 0.05 V from that of the stack with no layer, for an unknown cause. So the zero of these shifts is unsure by about that much, and those from the blank were mostly more negative than the measured ones.", "threshold_shift_of_all_cells_V": {"mean": -0.477, "standard_error": 0.083, "cells": 128, "mean_from_the_stack_with_no_layer": -0.264}, "r2SCAN": {"vacuum_step_hafnia_less_silica_eV": -1.733, "slab_gap_eV": 3.204, "highest_filled_state_shares": {"O": 0.96, "Si": 0.01, "Hf": 0.03, "Li": 0.0, "In": 0.0}, "lowest_empty_state_shares": {"O": 0.52, "Si": 0.04, "Hf": 0.07, "Li": 0.0, "In": 0.37}, "threshold_shift_V": 1.07, "largest_force_left_eV_per_angstrom": 0.064, "dopants": {"In": {"effective_coordination_number": 4.18, "oxygen_bond_angstrom": 2.122, "share_of_its_oxygens_on_Si": 0.78, "share_of_its_oxygens_on_Hf": 0.56}, "Li": {"effective_coordination_number": 2.45, "oxygen_bond_angstrom": 1.88, "share_of_its_oxygens_on_Si": 1.0, "share_of_its_oxygens_on_Hf": 0.0}}, "Si_O_Si_bridges": 41, "oxygens_on_one_Si": 15, "O_O_bonds": 0}, "structure_from_the_learned_potentials": {"cell_angstrom": [10.5, 10.5, 27.0], "elements": "O Si Si O Si Si O O O O O O O O Si Si O Si O O Si O Si O O O O O O O O O Si Si Si Si O Si O O O O O O O O O Si Si Si O O Si O Si Si Si O O Si O Si O O O O O O O O Si O O O O Hf O Hf Hf O O Hf O O Hf O O O O O O O O O Hf O O O O Hf Hf O Hf Hf Hf O O Hf O Hf O O Hf Hf Hf O Hf O Hf Hf O Hf O O O O O O O O O O O O Hf O O Hf O O Hf Hf O O O Li In In O O Li O", "tags": "00111101010010011110101010000111100000111001111110000100010111100000100121211221211121122222111212121221122221222221121211111112212111122221121211111111", "positions_angstrom": [[3.792, 8.636, 7.53], [7.759, 6.128, 5.797], [9.768, 1.309, 9.39], [1.366, 6.769, 14.139], [0.052, 8.774, 8.894], [5.098, 9.994, 10.738], [2.529, 9.743, 5.601], [3.882, 5.123, 9.727], [0.84, 8.974, 7.404], [9.624, 7.386, 8.851], [9.82, 1.981, 7.933], [0.315, 0.647, 5.913], [1.092, 8.67, 10.076], [5.934, 2.507, 5.507], [5.158, 8.145, 8.272], [6.129, 9.642, 13.612], [2.975, 4.232, 15.895], [3.236, 0.984, 8.947], [4.545, 4.02, 12.054], [5.305, 6.587, 7.889], [1.83, 2.239, 11.106], [7.894, 6.068, 7.408], [7.966, 4.432, 13.311], [7.062, 10.428, 5.461], [6.391, 3.03, 9.661], [6.581, 5.103, 5.349], [7.075, 1.338, 7.659], [5.059, 8.904, 5.224], [7.426, 7.683, 5.388], [5.094, 8.457, 9.844], [2.459, 8.776, 12.707], [7.25, 8.589, 14.057], [7.852, 3.57, 10.235], [0.003, 4.905, 5.936], [1.467, 10.311, 6.686], [2.9, 5.617, 5.73], [6.392, 8.9, 7.529], [5.436, 4.038, 5.814], [2.0, 3.844, 11.52], [7.768, 5.82, 14.103], [6.255, 0.367, 9.973], [0.161, 3.307, 5.783], [8.515, 2.015, 5.61], [7.623, 4.234, 11.71], [0.527, 1.718, 10.309], [8.616, 2.132, 10.214], [2.946, 2.233, 9.922], [9.897, 2.734, 14.65], [6.094, 1.573, 8.907], [7.073, 1.446, 6.041], [10.377, 5.223, 7.535], [4.625, 1.343, 8.238], [3.629, 8.592, 5.894], [8.651, 4.764, 9.469], [6.535, 8.962, 5.89], [9.963, 1.967, 6.313], [4.356, 5.309, 8.154], [1.882, 1.144, 12.298], [9.2, 5.596, 5.215], [3.37, 4.789, 11.262], [3.526, 10.229, 9.972], [2.719, 7.265, 13.232], [9.663, 10.186, 9.189], [1.372, 5.433, 5.262], [4.016, 4.548, 5.143], [2.956, 5.472, 7.356], [5.168, 4.098, 7.43], [2.117, 0.875, 7.76], [5.701, 9.239, 12.082], [3.246, 7.139, 5.323], [9.157, 5.873, 8.388], [0.991, 2.816, 14.687], [4.297, 7.335, 21.857], [9.132, 3.286, 16.033], [0.8, 10.149, 21.812], [6.208, 10.095, 17.71], [5.642, 1.04, 16.436], [0.799, 3.53, 20.322], [4.3, 8.781, 20.335], [0.841, 3.825, 18.232], [6.052, 4.944, 19.84], [2.45, 4.967, 17.686], [3.201, 1.491, 17.369], [3.886, 7.066, 14.315], [4.299, 3.529, 20.324], [0.537, 0.608, 17.434], [2.383, 9.146, 15.948], [6.051, 10.194, 19.85], [0.798, 4.895, 21.797], [7.797, 10.149, 21.811], [7.801, 4.896, 21.797], [2.55, 4.943, 19.841], [7.802, 3.68, 18.287], [9.521, 3.931, 13.54], [2.321, 10.321, 17.695], [7.797, 2.091, 21.853], [4.7, 9.565, 14.497], [7.797, 7.336, 21.855], [6.982, 3.244, 13.882], [6.048, 6.191, 21.427], [7.568, 7.27, 15.542], [4.297, 2.089, 21.855], [0.799, 8.783, 20.337], [5.383, 2.409, 12.839], [7.374, 1.809, 15.506], [2.55, 2.414, 20.04], [9.549, 7.668, 20.045], [7.799, 8.782, 20.336], [9.548, 10.195, 19.855], [6.272, 4.912, 17.62], [6.048, 7.668, 20.044], [2.548, 10.196, 19.853], [9.548, 6.19, 21.427], [9.547, 0.948, 21.436], [2.549, 6.191, 21.427], [9.512, 8.328, 16.122], [9.503, 4.528, 17.599], [0.799, 2.091, 21.852], [9.508, 9.881, 17.625], [6.048, 0.944, 21.434], [5.661, 6.369, 16.367], [0.965, 7.67, 16.295], [2.799, 6.843, 17.085], [8.043, 0.636, 17.043], [0.796, 8.629, 18.127], [6.162, 3.474, 16.26], [4.083, 2.09, 14.287], [9.548, 2.416, 20.041], [4.303, 10.147, 21.809], [8.121, 5.953, 17.119], [4.3, 4.895, 21.797], [6.243, 8.696, 16.34], [0.525, 5.66, 16.506], [4.283, 9.204, 18.022], [4.316, 7.987, 16.04], [9.55, 4.943, 19.839], [6.047, 2.416, 20.041], [7.798, 3.53, 20.322], [2.55, 7.669, 20.045], [4.305, 4.042, 18.091], [4.273, 2.642, 16.257], [2.549, 0.946, 21.435], [7.81, 8.944, 18.329], [0.799, 7.335, 21.856], [6.557, 0.735, 13.819], [1.218, 9.761, 11.544], [3.259, 0.133, 13.428], [1.433, 4.764, 14.583], [2.932, 6.215, 11.974], [9.118, 1.364, 14.469], [2.868, 8.385, 10.039], [4.636, 0.876, 11.847]]}, "structure_after_r2SCAN": {"cell_angstrom": [10.5, 10.5, 27.0], "elements": "O Si Si O Si Si O O O O O O O O Si Si O Si O O Si O Si O O O O O O O O O Si Si Si Si O Si O O O O O O O O O Si Si Si O O Si O Si Si Si O O Si O Si O O O O O O O O Si O O O O Hf O Hf Hf O O Hf O O Hf O O O O O O O O O Hf O O O O Hf Hf O Hf Hf Hf O O Hf O Hf O O Hf Hf Hf O Hf O Hf Hf O Hf O O O O O O O O O O O O Hf O O Hf O O Hf Hf O O O Li In In O O Li O", "tags": "00111101010010011110101010000111100000111001111110000100010111100000100121211221211121122222111212121221122221222221121211111112212111122221121211111111", "positions_angstrom": [[3.792, 8.636, 7.53], [7.759, 6.128, 5.797], [9.761, 1.292, 9.382], [1.441, 6.378, 13.996], [0.049, 8.754, 8.882], [5.101, 9.905, 10.694], [2.529, 9.743, 5.601], [3.905, 4.971, 9.694], [0.84, 8.974, 7.404], [9.604, 7.383, 8.85], [9.82, 1.981, 7.933], [0.315, 0.647, 5.913], [1.091, 8.603, 10.052], [5.934, 2.507, 5.507], [5.158, 8.145, 8.272], [6.173, 9.406, 13.519], [2.993, 3.942, 15.612], [3.243, 0.954, 8.932], [4.632, 3.862, 12.015], [5.305, 6.587, 7.889], [1.822, 2.059, 11.145], [7.894, 6.068, 7.408], [8.068, 4.225, 13.182], [7.062, 10.428, 5.461], [6.372, 2.987, 9.655], [6.581, 5.103, 5.349], [7.075, 1.338, 7.659], [5.059, 8.904, 5.224], [7.426, 7.683, 5.388], [5.07, 8.386, 9.836], [2.427, 8.551, 12.649], [7.314, 8.35, 13.905], [7.85, 3.531, 10.169], [0.003, 4.905, 5.936], [1.467, 10.311, 6.686], [2.9, 5.617, 5.73], [6.392, 8.9, 7.529], [5.436, 4.038, 5.814], [2.084, 3.646, 11.724], [7.897, 5.572, 14.027], [6.256, 0.299, 9.934], [0.161, 3.307, 5.783], [8.515, 2.015, 5.61], [7.657, 4.238, 11.61], [0.484, 1.757, 10.326], [8.575, 2.072, 10.188], [2.926, 2.168, 9.96], [9.956, 2.438, 14.409], [6.093, 1.533, 8.902], [7.073, 1.446, 6.041], [10.377, 5.223, 7.535], [4.625, 1.343, 8.238], [3.629, 8.592, 5.894], [8.66, 4.704, 9.4], [6.535, 8.962, 5.89], [9.963, 1.967, 6.313], [4.356, 5.309, 8.154], [1.861, 0.873, 12.229], [9.2, 5.596, 5.215], [3.466, 4.616, 11.22], [3.536, 10.166, 9.885], [2.736, 7.038, 13.118], [9.684, 10.173, 9.19], [1.372, 5.433, 5.262], [4.016, 4.548, 5.143], [2.956, 5.472, 7.356], [5.168, 4.098, 7.43], [2.117, 0.875, 7.76], [5.737, 9.096, 11.987], [3.246, 7.139, 5.323], [9.157, 5.873, 8.388], [1.045, 2.456, 14.467], [4.312, 6.915, 21.589], [9.17, 2.992, 15.778], [0.815, 9.729, 21.544], [6.247, 9.781, 17.482], [5.707, 0.819, 16.332], [0.814, 3.11, 20.054], [4.315, 8.361, 20.067], [0.855, 3.391, 17.978], [6.066, 4.524, 19.572], [2.403, 4.618, 17.402], [3.175, 1.113, 17.051], [3.958, 6.801, 14.117], [4.313, 3.109, 20.056], [0.538, 0.256, 17.228], [2.394, 8.808, 15.71], [6.066, 9.774, 19.582], [0.813, 4.475, 21.529], [7.812, 9.729, 21.543], [7.816, 4.476, 21.529], [2.564, 4.523, 19.573], [7.819, 3.272, 18.017], [9.622, 3.671, 13.316], [2.316, 9.954, 17.444], [7.811, 1.671, 21.585], [4.736, 9.318, 14.386], [7.811, 6.916, 21.588], [7.113, 2.985, 13.672], [6.063, 5.771, 21.159], [7.651, 7.03, 15.41], [4.312, 1.669, 21.587], [0.814, 8.363, 20.069], [5.451, 2.192, 12.748], [7.456, 1.56, 15.363], [2.564, 1.995, 19.772], [9.564, 7.248, 19.777], [7.814, 8.362, 20.068], [9.562, 9.775, 19.587], [6.319, 4.59, 17.383], [6.063, 7.248, 19.776], [2.563, 9.776, 19.585], [9.563, 5.77, 21.159], [9.562, 0.528, 21.168], [2.563, 5.771, 21.159], [9.553, 7.977, 15.879], [9.538, 4.182, 17.385], [0.814, 1.671, 21.584], [9.545, 9.503, 17.391], [6.063, 0.524, 21.166], [5.676, 6.073, 16.209], [1.004, 7.276, 16.042], [2.832, 6.506, 16.869], [8.088, 0.257, 16.796], [0.81, 8.264, 17.885], [6.184, 3.226, 15.968], [4.1, 1.871, 14.126], [9.563, 1.996, 19.774], [4.318, 9.727, 21.541], [8.135, 5.619, 16.959], [4.315, 4.475, 21.529], [6.26, 8.402, 16.121], [0.534, 5.373, 16.478], [4.305, 8.861, 17.782], [4.349, 7.657, 15.874], [9.564, 4.523, 19.572], [6.062, 1.996, 19.773], [7.812, 3.11, 20.055], [2.564, 7.249, 19.777], [4.305, 3.66, 17.835], [4.303, 2.35, 16.103], [2.564, 0.526, 21.167], [7.832, 8.552, 18.064], [0.814, 6.915, 21.588], [6.573, 0.509, 13.718], [1.109, 9.519, 11.612], [3.267, -0.109, 13.376], [1.721, 4.279, 13.974], [2.948, 6.029, 11.841], [9.148, 1.084, 14.234], [2.852, 8.384, 9.902], [4.613, 0.698, 11.783]]}, "run_times": ["melt and quench of 2 cells with the learned potential PET-MAD, 64 runs (152 atoms): 3,425 to 6,943 s each on 4 vCPUs (AMD EPYC, Intel Xeon).", "r²SCAN relaxation, 128 runs (152 atoms): 103 to 882 s each on 16 vCPUs (AMD EPYC, Intel Xeon).", "HSE06 single point, 4 runs (152 atoms): 341 to 690 s each on 16 vCPUs (AMD EPYC, Intel Xeon)."]}